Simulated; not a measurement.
{"material": "amorphous SiO₂/largely crystalline HfO₂ with an oxide layer of 75% P and 25% Ba", "family": "dipole layers between amorphous silica and largely crystalline hafnia", "design": {"dopant": "P", "codopant": "Ba", "share": 25}, "added_cations_1e14_per_cm2": {"Ba": 1.81, "P": 5.44}, "method": "Learned potentials made this structure. NEP89 quenched the two films, and PET-MAD relaxed them, and then, with every mass set to 25 u, melted the middle of the stack at 5000 K, held it at 3200 K for 4.5 ps, cooled it to 1400 K in 9 ps and then to 100 K, and relaxed it. r²SCAN at 500 eV (PAW, Γ point, dipole correction) then relaxed it for up to 12 steps, towards 0.12 eV/Å. Atoms tagged 0 stayed where the potentials put them, and those tagged 2 moved as one body. The undoped stacks' and crystalline oxides' values were calculated beforehand in the DFT code, with the same PAW files. A threshold shift is the vacuum step of a blank, which is the same stack with a layer of HfO₂, less this stack's. In trials with P alone, no chain of bonds joined the silica to the hafnia in 3 of 16 cells. The shift of such a cell is that of two separate faces with the oxide between them, and not of a bonded gate stack.", "check_against_measurements": "This method missed its check: for six elements, differences between mean shifts were 0.32 V off, where 0.25 was allowed and predicting no change gives 0.44. That supports a large change's direction, and not its size. The other quantities are unchecked. No measured shift was compared for Ba. No measured shift was compared for P.", "limits": "There is no silicon channel, gate metal or fixed charge, and the layer was put at the interface by hand. The potentials have no explicit long-range electrostatics. PET-MAD's energies favour large dipoles more than r²SCAN's do, so it probably exaggerates differences between layers. The slab's free faces can set its gap. The melt's height is fixed by an assumed volume for each oxide, which the added thickness mostly repeats.", "note": "This is one small glass. Its step scatters from glass to glass by 0.6 to 1.2 V, depending on the layer, so only the mean of many is a prediction. A state's shares are as the DFT code divides it among the atoms, and another division would give other shares.", "zero_of_the_shifts": "The blank only adds HfO₂ to HfO₂, which should shift nothing, yet its vacuum step lies 0.26 ± 0.05 V from that of the stack with no layer, for an unknown cause. So the zero of these shifts is unsure by about that much, and those from the blank were mostly more negative than the measured ones.", "threshold_shift_of_all_cells_V": {"mean": -0.817, "standard_error": 0.097, "cells": 127, "mean_from_the_stack_with_no_layer": -0.553}, "r2SCAN": {"vacuum_step_hafnia_less_silica_eV": -2.102, "slab_gap_eV": 3.229, "highest_filled_state_shares": {"O": 0.94, "Si": 0.05, "Hf": 0.0, "Ba": 0.01, "P": 0.0}, "lowest_empty_state_shares": {"O": 0.38, "Si": 0.0, "Hf": 0.62, "Ba": 0.0, "P": 0.0}, "threshold_shift_V": 0.261, "largest_force_left_eV_per_angstrom": 0.115, "dopants": {"Ba": {"effective_coordination_number": 3.98, "oxygen_bond_angstrom": 2.667, "share_of_its_oxygens_on_Si": 0.5, "share_of_its_oxygens_on_Hf": 0.12}, "P": {"effective_coordination_number": 3.88, "oxygen_bond_angstrom": 1.541, "share_of_its_oxygens_on_Si": 0.14, "share_of_its_oxygens_on_Hf": 0.59}}, "Si_O_Si_bridges": 45, "oxygens_on_one_Si": 6, "O_O_bonds": 0}, "structure_from_the_learned_potentials": {"cell_angstrom": [10.5, 10.5, 30.0], "elements": "O Si O Si O O Si Si O Si O Si O O O O Si O O O O Si Si O O O Si O O O O O Si O O O O Si O O O O Si O O Si Si Si O O O Si O O Si O O O O O O Si Si O O O O O Si Si Si Si O Hf O O Hf O O O Hf Hf O O O Hf O Hf O Hf O O Hf O O O O Hf O O O O O Hf Hf O O Hf Hf O O Hf Hf O Hf O O Hf O O O O O O O O Hf O Hf O Hf O O O O O O Hf O O O Hf Hf Hf O Ba O O P O Ba O O P O P O P O O P O O O O O P O O", "tags": "0011100001111100010101111001100101010111011010111111001101100000000000111122222221121211112122221211111121212222222221211112222111221212111121111111111111111111111111111", "positions_angstrom": [[10.264, 2.8, 5.302], [2.263, 7.018, 6.846], [5.1, 5.051, 12.311], [6.893, 1.066, 11.876], [3.607, 6.664, 10.853], [3.798, 2.827, 8.091], [10.419, 5.594, 7.341], [8.931, 3.667, 5.81], [3.517, 6.931, 5.843], [4.677, 6.631, 12.109], [3.993, 0.9, 9.778], [3.516, 2.426, 9.618], [7.662, 5.268, 12.512], [4.297, 8.85, 9.756], [2.628, 7.058, 8.426], [5.298, 7.05, 7.667], [6.586, 6.3, 8.259], [6.43, 2.588, 11.572], [7.691, 7.498, 8.324], [8.724, 6.706, 10.604], [1.378, 5.684, 6.663], [7.773, 4.725, 14.075], [2.886, 2.95, 13.693], [9.092, 2.258, 9.653], [0.344, 0.38, 10.697], [4.754, 1.205, 6.149], [3.985, 2.627, 6.486], [6.127, 0.002, 10.899], [10.418, 2.666, 11.807], [5.816, 10.239, 8.12], [1.142, 0.468, 5.932], [2.497, 3.436, 15.113], [9.658, 3.0, 8.372], [2.159, 1.66, 12.885], [2.437, 2.69, 5.938], [4.336, 3.455, 10.514], [10.167, 6.987, 8.118], [7.282, 6.18, 11.194], [2.004, 2.551, 10.217], [4.436, 2.758, 13.206], [7.506, 3.908, 5.024], [1.724, 8.555, 10.406], [5.107, 10.236, 9.642], [3.308, 9.922, 7.242], [8.464, 0.825, 11.675], [5.055, 7.336, 6.079], [0.583, 9.55, 9.814], [9.051, 7.497, 9.21], [6.582, 5.628, 9.77], [6.755, 0.784, 13.508], [9.596, 8.918, 9.707], [5.104, 3.494, 11.923], [1.452, 8.335, 6.338], [1.031, 9.946, 8.338], [3.067, 7.785, 9.836], [2.135, 4.023, 12.548], [5.306, 8.948, 5.856], [9.18, 5.004, 14.677], [6.169, 7.262, 11.7], [5.923, 6.235, 5.214], [10.247, 4.506, 8.524], [1.723, 9.815, 6.916], [6.281, 4.722, 5.785], [6.855, 5.044, 7.274], [4.933, 3.802, 5.857], [8.547, 2.899, 7.193], [9.44, 5.187, 6.12], [0.447, 2.175, 7.786], [0.943, 2.064, 6.217], [4.836, 10.209, 6.814], [1.53, 2.704, 11.77], [9.701, 1.502, 10.946], [9.119, 8.193, 20.235], [0.548, 9.253, 19.684], [0.652, 6.389, 24.913], [0.647, 8.831, 24.974], [9.401, 2.443, 24.551], [2.397, 6.438, 22.954], [4.147, 6.388, 24.911], [2.398, 1.19, 22.97], [2.398, 7.684, 24.543], [4.208, 3.604, 18.956], [5.813, 5.027, 19.527], [9.398, 9.163, 23.161], [5.894, 10.486, 19.33], [5.9, 2.443, 24.552], [4.195, 0.044, 21.302], [5.888, 1.455, 20.821], [5.935, 2.617, 19.123], [2.415, 6.066, 20.69], [5.895, 6.442, 22.953], [4.124, 8.248, 17.894], [0.651, 5.025, 23.436], [2.398, 3.908, 23.154], [7.649, 8.831, 24.976], [0.649, 3.587, 24.97], [7.706, 0.035, 21.204], [9.398, 7.686, 24.544], [7.615, 2.685, 21.169], [0.985, 7.454, 20.388], [3.872, 7.601, 20.822], [2.9, 2.128, 18.884], [4.167, 2.552, 20.956], [7.679, 9.378, 19.317], [4.149, 10.277, 23.452], [6.244, 8.085, 20.002], [9.401, 6.438, 22.957], [9.606, 6.363, 20.866], [7.65, 10.279, 23.454], [5.9, 3.913, 23.157], [7.65, 1.145, 24.929], [2.399, 2.44, 24.552], [0.649, 10.277, 23.453], [9.402, 3.909, 23.152], [7.652, 5.025, 23.433], [0.652, 1.144, 24.929], [4.147, 8.829, 24.972], [9.24, 1.398, 20.797], [4.15, 1.143, 24.928], [2.443, 10.008, 19.528], [4.068, 5.125, 21.35], [4.934, 4.063, 17.003], [9.539, 0.07, 19.192], [5.9, 9.167, 23.164], [7.652, 3.588, 24.967], [5.899, 1.194, 22.97], [5.898, 7.685, 24.543], [0.587, 0.159, 21.271], [9.289, 1.458, 17.234], [6.882, 8.773, 15.49], [4.148, 5.024, 23.435], [2.398, 9.163, 23.161], [7.722, 5.534, 21.134], [9.4, 1.19, 22.971], [1.354, 8.786, 15.365], [7.647, 6.39, 24.907], [0.168, 3.052, 17.764], [2.538, 1.305, 20.651], [0.681, 5.222, 21.433], [1.684, 4.552, 19.206], [4.148, 3.586, 24.968], [7.508, 3.948, 19.476], [4.364, 9.188, 19.715], [5.668, 6.414, 20.885], [9.381, 8.777, 15.834], [1.177, 5.602, 14.724], [5.543, 6.42, 17.122], [7.926, 10.294, 17.294], [6.111, 4.978, 16.66], [7.238, 3.152, 13.992], [4.27, 9.15, 14.909], [0.47, 2.611, 20.256], [3.142, 6.603, 16.285], [7.931, 8.907, 16.515], [7.882, 7.983, 17.74], [0.355, 9.226, 16.362], [0.506, 8.586, 17.755], [4.002, 6.761, 17.477], [7.364, 4.602, 17.448], [3.59, 5.926, 18.718], [0.406, 3.712, 19.119], [6.496, 5.21, 15.177], [8.506, 2.224, 18.909], [9.654, 4.677, 19.433], [0.263, 0.254, 16.584], [8.401, 1.618, 15.444], [7.002, 1.795, 14.737], [4.052, 7.344, 13.369], [5.879, 1.623, 15.669]]}, "structure_after_r2SCAN": {"cell_angstrom": [10.5, 10.5, 30.0], "elements": "O Si O Si O O Si Si O Si O Si O O O O Si O O O O Si Si O O O Si O O O O O Si O O O O Si O O O O Si O O Si Si Si O O O Si O O Si O O O O O O Si Si O O O O O Si Si Si Si O Hf O O Hf O O O Hf Hf O O O Hf O Hf O Hf O O Hf O O O O Hf O O O O O Hf Hf O O Hf Hf O O Hf Hf O Hf O O Hf O O O O O O O O Hf O Hf O Hf O O O O O O Hf O O O Hf Hf Hf O Ba O O P O Ba O O P O P O P O O P O O O O O P O O", "tags": "0011100001111100010101111001100101010111011010111111001101100000000000111122222221121211112122221211111121212222222221211112222111221212111121111111111111111111111111111", "positions_angstrom": [[10.264, 2.8, 5.302], [2.263, 7.018, 6.846], [5.149, 5.038, 12.284], [6.909, 1.05, 11.794], [3.665, 6.623, 10.787], [3.798, 2.827, 8.091], [10.419, 5.594, 7.341], [8.931, 3.667, 5.81], [3.517, 6.931, 5.843], [4.733, 6.61, 12.045], [4.001, 0.901, 9.788], [3.516, 2.425, 9.611], [7.746, 5.157, 12.329], [4.288, 8.851, 9.759], [2.628, 7.058, 8.426], [5.298, 7.05, 7.667], [6.586, 6.3, 8.259], [6.44, 2.563, 11.484], [7.691, 7.498, 8.324], [8.763, 6.711, 10.562], [1.378, 5.684, 6.663], [7.941, 4.673, 13.876], [2.937, 2.953, 13.654], [9.119, 2.25, 9.659], [0.375, 0.362, 10.71], [4.754, 1.205, 6.149], [3.985, 2.627, 6.486], [6.141, -0.038, 10.862], [10.442, 2.635, 11.827], [5.816, 10.239, 8.12], [1.142, 0.468, 5.932], [2.544, 3.451, 15.065], [9.658, 3.0, 8.372], [2.209, 1.652, 12.864], [2.437, 2.69, 5.938], [4.322, 3.463, 10.506], [10.167, 6.987, 8.118], [7.33, 6.162, 11.123], [1.999, 2.531, 10.194], [4.49, 2.747, 13.178], [7.506, 3.908, 5.024], [1.725, 8.524, 10.41], [5.097, 10.231, 9.623], [3.308, 9.922, 7.242], [8.483, 0.803, 11.65], [5.055, 7.336, 6.079], [0.598, 9.538, 9.813], [9.06, 7.52, 9.186], [6.596, 5.605, 9.743], [6.726, 0.764, 13.42], [9.6, 8.937, 9.691], [5.138, 3.485, 11.883], [1.452, 8.335, 6.338], [1.031, 9.946, 8.338], [3.076, 7.769, 9.828], [2.186, 4.003, 12.491], [5.306, 8.948, 5.856], [9.351, 4.949, 14.465], [6.233, 7.238, 11.668], [5.923, 6.235, 5.214], [10.247, 4.506, 8.524], [1.723, 9.815, 6.916], [6.281, 4.722, 5.785], [6.855, 5.044, 7.274], [4.933, 3.802, 5.857], [8.547, 2.899, 7.193], [9.44, 5.187, 6.12], [0.447, 2.175, 7.786], [0.943, 2.064, 6.217], [4.836, 10.209, 6.814], [1.552, 2.679, 11.751], [9.731, 1.484, 10.943], [9.363, 8.143, 19.825], [0.785, 9.174, 19.247], [0.889, 6.335, 24.478], [0.884, 8.777, 24.54], [9.638, 2.389, 24.117], [2.635, 6.384, 22.52], [4.384, 6.334, 24.477], [2.636, 1.137, 22.536], [2.635, 7.63, 24.109], [4.414, 3.522, 18.543], [6.019, 4.919, 19.149], [9.635, 9.109, 22.727], [6.136, 10.417, 18.909], [6.138, 2.389, 24.118], [4.436, -0.01, 20.88], [6.118, 1.393, 20.382], [6.165, 2.545, 18.7], [2.656, 6.02, 20.272], [6.132, 6.388, 22.519], [4.303, 8.256, 17.477], [0.888, 4.972, 23.002], [2.636, 3.855, 22.72], [7.887, 8.777, 24.542], [0.886, 3.534, 24.536], [7.948, -0.035, 20.77], [9.636, 7.633, 24.11], [7.846, 2.618, 20.761], [1.212, 7.375, 19.94], [4.124, 7.558, 20.443], [3.131, 2.016, 18.452], [4.382, 2.491, 20.524], [7.913, 9.292, 18.888], [4.386, 10.224, 23.018], [6.471, 8.005, 19.545], [9.639, 6.385, 22.523], [9.85, 6.3, 20.426], [7.887, 10.225, 23.02], [6.138, 3.86, 22.723], [7.887, 1.092, 24.495], [2.636, 2.387, 24.118], [0.886, 10.224, 23.018], [9.64, 3.855, 22.718], [7.889, 4.971, 22.999], [0.889, 1.09, 24.494], [4.384, 8.775, 24.538], [9.473, 1.331, 20.372], [4.387, 1.089, 24.493], [2.672, 9.926, 19.125], [4.292, 5.066, 20.93], [5.136, 4.069, 16.639], [9.797, 0.02, 18.753], [6.137, 9.113, 22.73], [7.89, 3.534, 24.532], [6.137, 1.141, 22.536], [6.135, 7.631, 24.109], [0.812, 0.083, 20.847], [9.565, 1.368, 16.859], [7.101, 8.692, 15.099], [4.386, 4.971, 23.001], [2.635, 9.11, 22.727], [7.962, 5.476, 20.694], [9.637, 1.136, 22.537], [1.579, 8.683, 14.944], [7.884, 6.337, 24.473], [0.436, 2.943, 17.386], [2.754, 1.227, 20.214], [0.92, 5.166, 21.006], [1.962, 4.454, 18.806], [4.385, 3.532, 24.534], [7.733, 3.881, 19.063], [4.603, 9.125, 19.314], [5.897, 6.348, 20.451], [9.609, 8.688, 15.402], [1.328, 5.707, 14.433], [5.745, 6.428, 16.809], [8.19, 10.185, 16.894], [6.303, 5.001, 16.336], [7.351, 3.112, 13.86], [4.486, 9.276, 14.625], [0.721, 2.544, 19.872], [3.325, 6.53, 15.952], [8.168, 8.807, 16.103], [8.136, 7.876, 17.322], [0.578, 9.132, 15.931], [0.719, 8.492, 17.33], [4.197, 6.753, 17.111], [7.572, 4.606, 17.088], [3.818, 5.937, 18.377], [0.668, 3.633, 18.72], [6.664, 5.269, 14.865], [8.744, 2.161, 18.508], [9.92, 4.602, 19.007], [0.506, 0.154, 16.161], [8.621, 1.523, 15.113], [7.158, 1.759, 14.602], [4.071, 7.355, 13.26], [6.149, 1.607, 15.657]]}, "run_times": ["melt and quench of 2 cells with the learned potential PET-MAD, 64 runs (169 atoms): 2,009 to 7,471 s each on 4 vCPUs (AMD EPYC, Intel Xeon).", "r²SCAN relaxation, 128 runs (169 atoms): 152 to 1,384 s each on 16 vCPUs (AMD EPYC, Intel Xeon).", "HSE06 single point, 4 runs (169 atoms): 619 to 763 s each on 16 vCPUs (AMD EPYC)."]}